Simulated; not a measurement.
{"formula": "C", "space_group": "Fd-3m", "property": "a dopant's or impurity's charge states, levels and formation energy", "of": {"defect": "Cu on C's site"}, "series": ["Guests on C's site in C (Fd-3m)", "Cu on C's site in different crystals"], "results": {"r²SCAN": {"method": {"name": "r²SCAN supercell at one k-point, searched from several starting structures in PBEsol, corrected for its size, and set against HSE06's band edges, with the energies of the states that are stable or nearly so from a larger supercell of 280 atoms", "program": "VASP 6.6.1 for the supercells and the alignment of the band edges, and our DFT code for the host's permittivities, gap in HSE06 and competing phases, with our own scripts for the search, the relaxations and the size correction", "known_error": "As it's run here, against 45 measured levels of 3d metals on a site (19 in Si or Ge), this method was 0.21 eV off on average, or 17% of the gap (101% at worst), and mostly too high, where guessing mid-gap is 24% off. Any that it didn't find in the gap (8) count as at its edge. That missed our pass mark, since it often mistook the change from one guest to another. As it's run here, 30 levels of 3d metals were 0.19 eV from measured ones on average, or 22% of their mean depth, and mostly too high. Any that it didn't find in the gap (1) count as at its edge. The tests of the method as it's run here weren't blind: the calculation, and our rules for which values count, were refined after results on those cases had been seen, though nothing was fitted to them. With earlier builds and no larger supercell, a blind test passed our mark on 28 levels of Ti to Cu, nearly all in tetrahedral semiconductors, whose depths were 0.18 eV from measured ones on average (21% of the mean depth), though both in gaps of over 3.5 eV were 0.8 eV too high. Formation energies were checked only for 8 interstitial 3d metals in Si, and were 0.43 eV (16%) from measured ones on average, and mostly too low.", "formation_energies": "They are VASP's, all lowered by 0.05 eV, which is our DFT code's difference from it on single points at a charge of 0, each with its own elements. That is because VASP's PAW files here are lighter."}, "values": {"host_band_gap_in_HSE06_eV": 5.3, "stable_charges": [2, 1, 0, -1, -2], "transition_levels": [{"charges": "+2/+1", "above_valence_band_eV": 0.28, "below_conduction_band_eV": 5.01}, {"charges": "+1/0", "above_valence_band_eV": 1.07, "below_conduction_band_eV": 4.22}, {"charges": "0/-1", "above_valence_band_eV": 2.89, "below_conduction_band_eV": 2.41}, {"charges": "-1/-2", "above_valence_band_eV": 4.14, "below_conduction_band_eV": 1.16}], "formation_energy_with_fermi_level_at_valence_band_top_eV": {"+3": 8.89, "+2": 7.91, "+1": 8.19, "0": 9.26, "-1": 12.15, "-2": 16.3, "-3": 22.06}, "formation_energy_with_fermi_level_in_mid_gap_eV": 9.26, "growth_for_these_energies": {"favours_the_defect": "most", "chemical_potentials_from_elements_at_0_K_eV": {"Cu": 0.0, "C": 0.12}, "in_equilibrium_with": ["elemental Cu"]}, "unpaired_electrons": {"+2": 1, "+1": null, "0": 3, "-1": 2, "-2": 1}, "capture_of_a_carrier": {"charge_before": -1, "captures": "hole", "zero_phonon_line_eV": 2.89, "relaxation_energy_eV": 0.2, "mean_phonon_energy_meV": 106, "huang_rhys_factor": 1.9, "classical_barrier_to_nonradiative_capture_eV": 9.04, "emission_peak_if_radiative_eV": 2.69, "emission_width_at_300_K_eV": 0.35}}, "bader_charges": {"method": "Bader's partition of r²SCAN's density in our DFT code, on VASP's structures and spins, in units of e. They are usually much smaller than formal charges.", "by_the_cell's_charge": {"+2": {"guest": 0.71, "atom_that_it_replaces": 0.0, "nearest_neighbours": [{"element": "C", "count": 4, "mean_charge": -0.19, "in_the_perfect_crystal": 0.0}]}, "+1": {"guest": 0.69, "atom_that_it_replaces": 0.0, "nearest_neighbours": [{"element": "C", "count": 4, "mean_charge": -0.2, "in_the_perfect_crystal": 0.0}]}, "0": {"guest": 0.67, "atom_that_it_replaces": 0.0, "nearest_neighbours": [{"element": "C", "count": 4, "mean_charge": -0.2, "in_the_perfect_crystal": 0.0}]}, "−1": {"guest": 0.63, "atom_that_it_replaces": 0.0, "nearest_neighbours": [{"element": "C", "count": 4, "mean_charge": -0.2, "in_the_perfect_crystal": 0.0}]}, "−2": {"guest": 0.55, "atom_that_it_replaces": 0.0, "nearest_neighbours": [{"element": "C", "count": 4, "mean_charge": -0.2, "in_the_perfect_crystal": 0.0}]}}}, "second_code": {"method": "Our DFT code repeated the stable states in r²SCAN as single points on VASP's structures and spins, with its own PAW files and its own energies of the elements. It then searched each for a lower electronic state, with the spin free and the atoms held. The structures, the band edges, any change in a larger supercell and any hydrogen-like estimate are taken from the first calculation, so those aren't checked.", "levels_above_valence_band": {"(+2/+1)": {"VASP_eV": 0.28, "dft_eV": 0.31, "difference_as_percent_of_the_gap": 0.5}, "(+1/0)": {"VASP_eV": 1.07, "dft_eV": 1.09, "difference_as_percent_of_the_gap": 0.3}, "(0/−1)": {"VASP_eV": 2.89, "dft_eV": 2.9, "difference_as_percent_of_the_gap": 0.2}, "(−1/−2)": {"VASP_eV": 4.14, "dft_eV": 4.16, "difference_as_percent_of_the_gap": 0.3}}, "formation_energy_from_the_elements_in_mid_gap": {"VASP_eV": 9.2, "dft_eV": 9.15, "difference_as_percent": -0.6}, "search_by_charge": {"+2": "It found no state more than 0.05 eV lower.", "+1": "It found no state more than 0.05 eV lower.", "0": "It found no state more than 0.05 eV lower.", "−1": "It found no state more than 0.05 eV lower.", "−2": "It found no state more than 0.05 eV lower."}}}, "HSE06": {"method": {"name": "HSE06 supercell at one k-point, with the atoms relaxed from where r²SCAN left them after a search in PBEsol, and corrected for its size, with r²SCAN's changes of energy in a larger supercell of 280 atoms", "program": "Our DFT code, after the semilocal runs in VASP 6.6.1, with our own scripts for the search, the relaxations and the size correction", "known_error": "As it's run here, against 45 measured levels of 3d metals on a site (19 in Si or Ge), this method was 0.18 eV off on average, or 16% of the gap (101% at worst), where guessing mid-gap is 24% off. Any that it didn't find in the gap (7) count as at its edge. That missed our pass mark, since it often mistook the change from one guest to another. As it's run here, 30 levels of 3d metals were 0.18 eV from measured ones on average, or 21% of their mean depth. Any that it didn't find in the gap (5) count as at its edge. The tests of the method as it's run here weren't blind: the calculation, and our rules for which values count, were refined after results on those cases had been seen, though nothing was fitted to them."}, "values": {"host_band_gap_eV": 5.3, "stable_charges": [1, 0, -1, -2], "transition_levels": [{"charges": "+1/0", "above_valence_band_eV": 0.78, "below_conduction_band_eV": 4.52}, {"charges": "0/-1", "above_valence_band_eV": 2.74, "below_conduction_band_eV": 2.56}, {"charges": "-1/-2", "above_valence_band_eV": 4.0, "below_conduction_band_eV": 1.3}], "capture_of_a_carrier": {"charge_before": -1, "captures": "hole", "zero_phonon_line_eV": 2.74, "relaxation_energy_eV": 0.18, "mean_phonon_energy_meV": 101, "huang_rhys_factor": 1.8, "classical_barrier_to_nonradiative_capture_eV": 9.09, "emission_peak_if_radiative_eV": 2.56, "emission_width_at_300_K_eV": 0.32}}}, "DD-RSH-CAM": {"method": {"name": "DD-RSH-CAM supercell at one k-point, with the atoms relaxed from where r²SCAN left them after a search in PBEsol, and corrected for its size, with r²SCAN's changes of energy in a larger supercell of 280 atoms", "program": "Our DFT code, after the semilocal runs in VASP 6.6.1, with our own scripts for the search, the relaxations and the size correction", "known_error": "As it's run here, against 42 measured levels of 3d metals on a site (19 in Si or Ge), this method was 0.23 eV off on average, or 19% of the gap (89% at worst), where guessing mid-gap is 24% off. Any that it didn't find in the gap (7) count as at its edge. That missed our pass mark, since it often mistook the change from one guest to another. It gave no value for 3 more. As it's run here, 27 levels of 3d metals were 0.44 eV from measured ones on average, or 51% of their mean depth. We count that as a miss. Any that it didn't find in the gap (7) count as at its edge. It gave no value for 3 more, which may be the harder ones. The tests of the method as it's run here weren't blind: the calculation, and our rules for which values count, were refined after results on those cases had been seen, though nothing was fitted to them."}, "values": {"host_band_gap_eV": 5.56, "stable_charges": [2, 1, 0, -1, -2], "transition_levels": [{"charges": "+2/+1", "above_valence_band_eV": 0.17, "below_conduction_band_eV": 5.38}, {"charges": "+1/0", "above_valence_band_eV": 0.93, "below_conduction_band_eV": 4.63}, {"charges": "0/-1", "above_valence_band_eV": 2.91, "below_conduction_band_eV": 2.64}, {"charges": "-1/-2", "above_valence_band_eV": 4.12, "below_conduction_band_eV": 1.44}], "capture_of_a_carrier": {"charge_before": -1, "captures": "hole", "zero_phonon_line_eV": 2.91, "relaxation_energy_eV": 0.19, "mean_phonon_energy_meV": 102, "huang_rhys_factor": 1.9, "classical_barrier_to_nonradiative_capture_eV": 9.53, "emission_peak_if_radiative_eV": 2.72, "emission_width_at_300_K_eV": 0.34}}}}, "agreement": "The functionals r²SCAN, HSE06 and DD-RSH-CAM agree that this defect can turn positive (a donor level) or negative (an acceptor level), but not on its charges: in r²SCAN and DD-RSH-CAM it is stable at a charge of +2, +1, 0, −1 and −2; in HSE06 at +1, 0, −1 and −2. A level counts here however deep it is, and needn't dope the crystal. Of the levels that can be compared, (+1/0) differs most: r²SCAN, HSE06 and DD-RSH-CAM put it 20%, 15% and 17% of the way up their gaps, and differ by 5% of the gap. These results aren't independent: the hybrids start from r²SCAN's structures and spins, or from each other's, and try no other charge, and r²SCAN takes HSE06's band edges.", "formation_energy_from_the_elements_in_mid_gap": {"about": "The guest comes from its element at 0 K, and any atom that it replaces returns to its own, so no compound limits their chemical potentials. The Fermi level is in the middle of HSE06's gap, and each method has its own lowest charge there. The elements have r²SCAN's structures and magnetic orders in each method, but for weak moments and moves worth under 0.05 eV, and any change that r²SCAN found in a larger supercell is added in each. Unless it's noted otherwise, the r²SCAN and rev-vdW-DF2 values are VASP's, shifted by our DFT code's difference from it on single points in r²SCAN. The HSE06 value comes from the same code and supercells as its levels, with no dispersion forces. The rev-vdW-DF2 value comes from single points in VASP on r²SCAN's structures and spins, at each charge within 0.5 eV of the lowest in r²SCAN. HSE06's and rev-vdW-DF2's formation energies haven't been checked against measurements.", "r²SCAN": {"program": "VASP, shifted towards our DFT code", "charge": 0, "energy_eV": 9.15}, "HSE06": {"program": "our DFT code", "charge": 0, "energy_eV": 9.63, "by_charge_with_fermi_level_at_valence_band_top_eV": {"+1": 8.85, "0": 9.63, "−1": 12.38, "−2": 16.37}}, "rev-vdW-DF2": {"program": "VASP, shifted towards our DFT code", "charge": 0, "energy_eV": 9.36}, "agreement": {"on_the_sign": "they agree", "spread_eV": 0.48, "spread_as_percent_of_the_mean_size": 5}}, "explaining_quantities": {"about": "These are for the first supercell, and the charges that came out stable, except those whose energy is only an estimate. Each functional relaxes from the last one's structure, and stops once it's predicted to gain under 8 meV more (16 in r²SCAN, after its first step), so distances may be a few hundredths of an Å off its own minimum, or still the last one's. One k-point can split bonds that should be equal, by as much as 6% for a soft centre in a narrow gap, and so a splitting of that size doesn't show a real distortion. A guest's move off its site may be false too. Orbitals are Kohn–Sham ones at the supercell's one k-point, which misses the band edges, and count from that functional's own valence-band top with no correction for the cell's charge, so they aren't transition levels. The nearest atoms needn't all be bonded.", "host_band_edges_on_r²SCAN's_structure_with_the_mean_potentials_aligned": {"r²SCAN": {"valence_band_top_eV": 0.0, "conduction_band_bottom_eV": 4.33}, "HSE06": {"valence_band_top_eV": -0.6, "conduction_band_bottom_eV": 4.7}}, "host_static_permittivity_in_r²SCAN_principal_values": [5.8, 5.8, 5.8], "r²SCAN": {"moments_and_shares": "within VASP's atomic spheres", "nearest_atoms_of_the_replaced_atom_Å": {"C": [1.54, 1.54, 1.54, 1.54]}, "by_charge": {"+2": {"no_atom_moved_in_this_functional": true, "nearest_atoms_Å": {"C": [1.79, 1.79, 1.81, 1.81]}, "guest_off_its_site_Å": 0.05, "largest_move_of_a_host_atom_Å": 0.27, "the_cell's_moment_μB": 1, "moment_on_the_guest_μB": 0.24, "highest_filled_orbital": {"eV": -0.14, "percent_on_the_guest": 29}, "lowest_empty_orbital": {"eV": 0.51, "percent_on_the_guest": 30}}, "+1": {"is_settled": false, "no_atom_moved_in_this_functional": true, "nearest_atoms_Å": {"C": [1.78, 1.78, 1.79, 1.8]}, "guest_off_its_site_Å": 0.04, "largest_move_of_a_host_atom_Å": 0.26, "the_cell's_moment_μB": 2, "moment_on_the_guest_μB": 0.51, "highest_filled_orbital": {"eV": 0.48, "percent_on_the_guest": 30}, "lowest_empty_orbital": {"eV": 0.97, "percent_on_the_guest": 28}}, "0": {"no_atom_moved_in_this_functional": true, "nearest_atoms_Å": {"C": [1.78, 1.78, 1.78, 1.78]}, "guest_off_its_site_Å": 0.01, "largest_move_of_a_host_atom_Å": 0.24, "the_cell's_moment_μB": 3, "moment_on_the_guest_μB": 0.82, "highest_filled_orbital": {"eV": 1.06, "percent_on_the_guest": 31}, "lowest_empty_orbital": {"eV": 1.82, "percent_on_the_guest": 40}}, "-1": {"nearest_atoms_Å": {"C": [1.75, 1.75, 1.79, 1.79]}, "guest_off_its_site_Å": 0.08, "largest_move_of_a_host_atom_Å": 0.26, "the_cell's_moment_μB": 2, "moment_on_the_guest_μB": 0.63, "highest_filled_orbital": {"eV": 1.93, "percent_on_the_guest": 42}, "lowest_empty_orbital": {"eV": 2.67, "percent_on_the_guest": 43}}, "-2": {"no_atom_moved_in_this_functional": true, "nearest_atoms_Å": {"C": [1.77, 1.77, 1.78, 1.78]}, "guest_off_its_site_Å": 0.04, "largest_move_of_a_host_atom_Å": 0.25, "the_cell's_moment_μB": 1, "moment_on_the_guest_μB": 0.36, "highest_filled_orbital": {"eV": 2.93, "percent_on_the_guest": 46}, "lowest_empty_orbital": {"eV": 3.44, "percent_on_the_guest": 46}}}}, "HSE06": {"moments_and_shares": "Hirshfeld's and Voronoi's, in our DFT code", "nearest_atoms_of_the_replaced_atom_Å": {"C": [1.54, 1.54, 1.54, 1.54]}, "by_charge": {"+1": {"nearest_atoms_Å": {"C": [1.79, 1.79, 1.8, 1.8]}, "guest_off_its_site_Å": 0.05, "largest_move_of_a_host_atom_Å": 0.28, "the_cell's_moment_μB": 2, "moment_on_the_guest_μB": 0.45, "highest_filled_orbital": {"eV": 0.46, "percent_on_the_guest": 16}, "lowest_empty_orbital": {"eV": 1.72, "percent_on_the_guest": 20}}, "0": {"nearest_atoms_Å": {"C": [1.79, 1.79, 1.79, 1.79]}, "guest_off_its_site_Å": 0.0, "largest_move_of_a_host_atom_Å": 0.25, "the_cell's_moment_μB": 3, "moment_on_the_guest_μB": 0.78, "highest_filled_orbital": {"eV": 0.97, "percent_on_the_guest": 18}, "lowest_empty_orbital": {"eV": 2.71, "percent_on_the_guest": 26}}, "-1": {"nearest_atoms_Å": {"C": [1.76, 1.76, 1.8, 1.8]}, "guest_off_its_site_Å": 0.09, "largest_move_of_a_host_atom_Å": 0.27, "the_cell's_moment_μB": 2, "moment_on_the_guest_μB": 0.62, "highest_filled_orbital": {"eV": 1.94, "percent_on_the_guest": 22}, "lowest_empty_orbital": {"eV": 3.61, "percent_on_the_guest": 29}}, "-2": {"nearest_atoms_Å": {"C": [1.77, 1.77, 1.78, 1.78]}, "guest_off_its_site_Å": 0.04, "largest_move_of_a_host_atom_Å": 0.26, "the_cell's_moment_μB": 1, "moment_on_the_guest_μB": 0.39, "highest_filled_orbital": {"eV": 2.88, "percent_on_the_guest": 26}, "lowest_empty_orbital": {"eV": 4.51, "percent_on_the_guest": 34}}}}, "DD-RSH-CAM": {"moments_and_shares": "Hirshfeld's and Voronoi's, in our DFT code", "nearest_atoms_of_the_replaced_atom_Å": {"C": [1.54, 1.54, 1.54, 1.54]}, "by_charge": {"+2": {"nearest_atoms_Å": {"C": [1.8, 1.8, 1.83, 1.83]}, "guest_off_its_site_Å": 0.06, "largest_move_of_a_host_atom_Å": 0.29, "the_cell's_moment_μB": 1, "moment_on_the_guest_μB": 0.19, "highest_filled_orbital": {"eV": -0.22, "percent_on_the_guest": 13}, "lowest_empty_orbital": {"eV": 1.55, "percent_on_the_guest": 17}}, "+1": {"nearest_atoms_Å": {"C": [1.8, 1.8, 1.8, 1.81]}, "guest_off_its_site_Å": 0.05, "largest_move_of_a_host_atom_Å": 0.29, "the_cell's_moment_μB": 2, "moment_on_the_guest_μB": 0.43, "highest_filled_orbital": {"eV": 0.45, "percent_on_the_guest": 14}, "lowest_empty_orbital": {"eV": 2.13, "percent_on_the_guest": 18}}, "0": {"nearest_atoms_Å": {"C": [1.79, 1.79, 1.79, 1.79]}, "guest_off_its_site_Å": 0.0, "largest_move_of_a_host_atom_Å": 0.25, "the_cell's_moment_μB": 3, "moment_on_the_guest_μB": 0.78, "highest_filled_orbital": {"eV": 0.87, "percent_on_the_guest": 14}, "lowest_empty_orbital": {"eV": 3.19, "percent_on_the_guest": 25}}, "-1": {"nearest_atoms_Å": {"C": [1.76, 1.76, 1.8, 1.8]}, "guest_off_its_site_Å": 0.09, "largest_move_of_a_host_atom_Å": 0.27, "the_cell's_moment_μB": 2, "moment_on_the_guest_μB": 0.68, "highest_filled_orbital": {"eV": 1.84, "percent_on_the_guest": 19}, "lowest_empty_orbital": {"eV": 4.12, "percent_on_the_guest": 30}}, "-2": {"nearest_atoms_Å": {"C": [1.77, 1.77, 1.78, 1.78]}, "guest_off_its_site_Å": 0.04, "largest_move_of_a_host_atom_Å": 0.27, "the_cell's_moment_μB": 1, "moment_on_the_guest_μB": 0.5, "highest_filled_orbital": {"eV": 2.69, "percent_on_the_guest": 22}, "lowest_empty_orbital": {"eV": 5.29, "percent_on_the_guest": 38}}}}}, "structure": {"host": {"relaxed_in": "r²SCAN", "relaxed_by": "our DFT code", "origin_choice": 2, "cell": {"a": 3.56}, "sites": [["C", "8a", 0.125, 0.125, 0.125]], "starting_structure": "a measured one from the Crystallography Open Database"}, "defect_in_r²SCAN": {"supercell_vectors_Å": [[7.119, -7.119, 0.0], [7.119, 0.0, 7.119], [0.0, -7.119, 7.119]], "the_16_nearest_atoms_from_the_guest_by_charge_Å": {"+2": [["C", 0.97, 1.06, -1.06], ["C", 0.97, -1.06, 1.06], ["C", -1.08, 1.03, 1.03], ["C", -1.08, -1.03, -1.03], ["C", 1.74, -1.8, 0.0], ["C", 1.74, 1.8, 0.0], ["C", 1.74, -0.01, 1.8], ["C", 1.74, 0.01, -1.8], ["C", -0.04, 1.79, 1.79], ["C", -0.04, -1.79, -1.79], ["C", -1.84, -1.79, 0.0], ["C", -1.84, 1.79, 0.0], ["C", -0.04, -1.81, 1.82], ["C", -0.04, 1.81, -1.82], ["C", -1.84, 0.0, -1.8], ["C", -1.84, 0.0, 1.8]], "+1, not settled": [["C", 1.0, 1.04, -1.05], ["C", 1.0, -1.04, 1.04], ["C", -1.09, 1.01, 1.01], ["C", -1.08, -1.01, -1.02], ["C", -0.03, 1.78, 1.78], ["C", -0.03, -1.78, -1.78], ["C", 1.77, 1.8, -0.01], ["C", 1.77, -1.8, 0.01], ["C", 1.77, -0.01, 1.8], ["C", 1.77, 0.01, -1.81], ["C", -0.03, -1.81, 1.81], ["C", -0.03, 1.8, -1.81], ["C", -1.84, 1.79, 0.0], ["C", -1.84, -1.8, 0.0], ["C", -1.84, 0.0, 1.8], ["C", -1.84, 0.0, -1.8]], "0": [["C", -1.02, 1.03, 1.03], ["C", -1.02, -1.03, -1.03], ["C", 1.04, 1.03, -1.03], ["C", 1.04, -1.03, 1.03], ["C", -1.8, -0.01, -1.8], ["C", -1.8, -1.8, -0.01], ["C", -1.8, 1.8, 0.01], ["C", -1.8, 0.01, 1.8], ["C", 0.02, -1.8, 1.8], ["C", 0.02, 1.8, -1.8], ["C", 0.0, -1.8, -1.8], ["C", 0.0, 1.8, 1.8], ["C", 1.81, -0.01, 1.8], ["C", 1.81, -1.8, 0.01], ["C", 1.81, 1.8, -0.01], ["C", 1.81, 0.01, -1.8]], "-1": [["C", 0.92, 1.05, -1.06], ["C", 0.91, -1.05, 1.06], ["C", -1.09, 1.0, 1.01], ["C", -1.09, -1.0, -1.01], ["C", 1.71, -1.8, 0.03], ["C", 1.71, 1.8, -0.03], ["C", 1.71, 0.03, -1.81], ["C", 1.71, -0.03, 1.81], ["C", -0.09, -1.79, -1.79], ["C", -0.09, 1.79, 1.8], ["C", -0.06, 1.82, -1.82], ["C", -0.06, -1.82, 1.82], ["C", -1.88, -1.79, -0.01], ["C", -1.88, 1.79, 0.01], ["C", -1.88, -0.01, -1.8], ["C", -1.88, 0.01, 1.8]], "-2": [["C", 0.99, 1.02, -1.05], ["C", 0.99, -1.03, 1.04], ["C", -1.09, 0.99, 1.0], ["C", -1.08, -0.99, -1.01], ["C", 1.76, 1.79, -0.03], ["C", -0.06, 1.78, 1.78], ["C", 1.76, -1.8, 0.03], ["C", 1.77, -0.03, 1.8], ["C", -0.06, -1.78, -1.79], ["C", 1.77, 0.02, -1.81], ["C", -0.01, 1.79, -1.81], ["C", -0.01, -1.8, 1.8], ["C", -1.85, 1.79, 0.01], ["C", -1.85, -1.79, -0.02], ["C", -1.85, 0.01, 1.8], ["C", -1.85, -0.02, -1.8]]}}}, "notes": {"on all the methods": ["Charges from +3 to −3 were calculated, in a supercell of 128 atoms whose images lie 10.1 Å apart. There, at one mean-value k-point, away from Γ, VASP relaxed 54 defect structures with PBEsol, and then, with r²SCAN, the best at each charge that the defect held. A relaxation stops, often at its first step in the second functional, once it is predicted to gain under 4 meV more in the first or 8 meV in the second (16 after its first step), and that gain is counted. One that runs out of steps may have up to 50 meV left. The size correction (after Kumagai and Oba) uses a static permittivity of 5.8. Of the structures in PBEsol, 32 began from random distortions, at charges of +2, +1, 0, −1, −2 and −3. Where PBEsol left other forms near the best there, the lowest few were relaxed in r²SCAN too. That stage found no clearly lower state that is counted.", "Only the nearest neighbours are listed, so longer bonds may be left out.", "Every value leaves out spin–orbit coupling, which in r²SCAN hardly changes the host's gap.", "The host was relaxed with its symmetry kept. On a coarser k-mesh that both codes took, VASP's gap with the supercell's PAW files differs from our DFT code's in HSE06 by −0.018 eV (−0.3%), and in DD-RSH-CAM by −0.009 eV (−0.2%).", "DD-RSH-CAM's share of exact exchange comes from the electronic permittivity in r²SCAN, and wasn't made self-consistent. Fitted to the screening in the random-phase approximation on r²SCAN's bands, its inverse range is 1.68 Å⁻¹.", "The search can still miss a lower structure. In 91 settled defects of a random sample, twelve further random starting structures at each charge that they held lowered the least energy at some Fermi level by over 0.1 eV in 11, in r²SCAN's first supercell. The median of those falls was 0.4 eV (17% of the gap), and the largest 1.9 eV. Counting unstable charges too, 27 of 424 states fell by over 0.1 eV. This record's values include no such further random structures.", "To scale any error here, 0.1 eV is 1.9% of this crystal's gap in HSE06. The tests and other runs of ours that the methods' notes cite mostly used earlier builds of the programs."], "on r²SCAN": ["Aligned by the mean electrostatic potential, HSE06's valence-band top lies 0.60 eV below r²SCAN's, and its conduction-band bottom 0.38 eV above r²SCAN's, whose gap is 4.33 eV with the supercell's settings. Unless it is said below, a deep level stays put while those edges move, so its depth changes by that edge's shift.", "With r²SCAN, VASP also relaxed the states that are stable or nearly so in a larger supercell, of 280 atoms whose images lie 12.8 Å apart, and corrected them likewise. That changed their energies by −0.04 eV at +2, +0.08 eV at +1, −0.16 eV at 0, −0.06 eV at −1 and −0.26 eV at −2. The results include those changes, while the structures and the relaxation that follows a capture are the first cell's. Any other charge takes the change of the nearest one that was repeated. Counting from the valence-band top, the first cell alone gave (+2/+1) at 0.17 eV; (+1/0) at 1.31 eV; (0/−1) at 2.80 eV; (−1/−2) at 4.33 eV. A still larger cell might move (+2/+1), (+1/0), (−1/−2) and the formation energy by up to as much again, either way.", "At a charge of −2, with one unpaired electron and 73% of the atoms' spin on one Cu and two C, it has 4 C at 1.77 Å, where C had 4 C at 1.54 Å. At a charge of −1, with two unpaired electrons and 36% of the atoms' spin on one Cu, it has 4 C at 1.75 to 1.79 Å, where C had 4 C at 1.54 Å. At a charge of 0, with three unpaired electrons and 33% of the atoms' spin on one Cu, it has 4 C at 1.78 Å, where C had 4 C at 1.54 Å. At a charge of +1, with two unpaired electrons and 62% of the atoms' spin on one Cu and two C, it has 4 C at 1.79 Å, where C had 4 C at 1.54 Å. At a charge of +2, with one unpaired electron and 68% of the atoms' spin on one Cu and two C, it has 4 C at 1.80 Å, where C had 4 C at 1.54 Å.", "At a charge of −1 the defect can capture a hole from the valence-band top, which frees 2.89 eV. The atoms then move, by 0.8 amu^½ Å in mass-weighted distance, and give 0.20 eV to phonons, so the emission peaks at 2.69 eV. By the forces that set off that motion, the phonons' mean energy is 106 meV, and so the Huang–Rhys factor is 1.9. That makes the band 0.34 eV wide at half its height in the cold, and 0.35 eV at 300 K. The two states' parabolas cross 9.0 eV up, which is the classical barrier to capture without light. Any error in HSE06's gap passes into these energies. Stiff modes rule the phonons' mean energy, so the Huang–Rhys factor is a lower bound. This isn't the light of a transition within Cu's own d or f shells, which wasn't calculated. In our tests of an earlier version of this method in GaN, emission peaks were 0.15 to 0.9 eV too low, or 4 to 26% of its gap.", "Where Cu has a partly filled d or f shell, its levels are less sure, since r²SCAN misplaces such a shell. The spin isn't settled, since in the first supercell, with no unpaired electrons the charge of +1 lies only about 0.06 eV higher than with two. That near the valence-band top, and at so high a charge, (+2/+1) may not lie in the gap at all, given the error of the correction for the cell's size.", "The supercell's shape and volume were held, and the strain around this Cu reaches its images, so the formation energies may be too high or too low.", "At a charge of +3, where it isn't stable, the last carriers may be the band's own, which only so small a cell holds near the defect. The size correction reaches 3.3 eV in the first supercell, so the energy at a charge of +3 and −3 is less sure. The level (+2/+1) lies inside r²SCAN's own valence band, and would leave the gap if it moved with that edge to HSE06's. HSE06 often makes so wide a gap too narrow, by a few tenths of an eV or, in the widest, by over 2 eV, so levels may lie further from one edge or both than is given, and one just inside the true gap may be missed. The edges' error also passes into the formation energies of charged states, and of those with a shallow or localised carrier.", "The chemical potentials rest on energies at 0 K in r²SCAN, by our DFT code, of the elements, the host and any competing phases, each relaxed within its symmetry and searched for lower magnetic states in small cells. Those phases were picked from lists of known and predicted crystals by earlier calculations and learned potentials' estimates, so one may have been missed. Unmeasured cells that seem to be only the host with a little of the guest weren't counted.", "Carbon's chemical potential is diamond's own, counted from graphite."], "on HSE06": ["Our DFT code then relaxed the perfect cell and nine of the defect's structures in HSE06, on the same lattice. The perfect cell's atoms hardly moved. The valence-band top is the perfect cell's highest level, moved by HSE06's step from its k-point to the true top, and the gap of 5.3 eV is HSE06's by our DFT code.", "At each structure's end our DFT code searched for a lower electronic state, with the net spin free. The atoms were held in that search, so it can miss a state that is lower only once they have moved. For the states that count it found none more than 0.03 eV lower.", "With r²SCAN, VASP also relaxed the states that are stable or nearly so in a larger supercell, of 280 atoms whose images lie 12.8 Å apart, and corrected them likewise. That changed their energies by −0.04 eV at +2, +0.08 eV at +1, −0.16 eV at 0, −0.06 eV at −1 and −0.26 eV at −2. HSE06 wasn't run in that cell, and its energies at those charges are given the same changes. A still larger cell might move a level by up to as much again, either way. Any other charge takes the change of the nearest one that was repeated.", "As the Fermi level rises through the gap, the defect's charge goes from +1 to 0, then −1, then −2. (+1/0) lies 0.78 eV above the valence-band top and 4.52 eV below the conduction-band bottom. (0/−1) lies 2.74 eV above the valence-band top and 2.56 eV below the conduction-band bottom. (−1/−2) lies 4.00 eV above the valence-band top and 1.30 eV below the conduction-band bottom.", "Counting from the valence-band top, the study from r²SCAN's energies, in the same gap, has (+2/+1) at 0.28 eV; (+1/0) at 1.07 eV; (0/−1) at 2.89 eV; (−1/−2) at 4.14 eV.", "At a charge of −2, with one unpaired electron and 40% of the atoms' spin on one Cu, it has 4 C at 1.78 Å, where C had 4 C at 1.54 Å. At a charge of −1, with two unpaired electrons and 57% of the atoms' spin on one Cu and two C, it has 4 C at 1.76 to 1.80 Å, where C had 4 C at 1.54 Å. At a charge of 0, with three unpaired electrons, it has 4 C at 1.79 Å, where C had 4 C at 1.54 Å. At a charge of +1, with two unpaired electrons and 54% of the atoms' spin on one Cu and two C, it has 4 C at 1.80 Å, where C had 4 C at 1.54 Å.", "The defect's own relaxation in HSE06 gained 0.02 eV at +3, 0.01 eV at +2, 0.01 eV at +1, 0.01 eV at 0, 0.01 eV at −1, 0.01 eV at −2 and 0.02 eV at −3.", "At a charge of −1 the defect can capture a hole from the valence-band top, which frees 2.74 eV. The atoms then move, by 0.8 amu^½ Å in mass-weighted distance, and give 0.18 eV to phonons, so the emission peaks at 2.56 eV. By the forces that set off that motion, the phonons' mean energy is 101 meV, and so the Huang–Rhys factor is 1.8. That makes the band 0.32 eV wide at half its height in the cold, and 0.32 eV at 300 K. The two states' parabolas cross 9.1 eV up, which is the classical barrier to capture without light. Any error in HSE06's gap passes into these energies. Stiff modes rule the phonons' mean energy, so the Huang–Rhys factor is a lower bound. This isn't the light of a transition within Cu's own d or f shells, which wasn't calculated. This hybrid's light, as it's calculated here, wasn't checked against measurement.", "Where Cu has a partly filled d or f shell, its levels are less sure, since its starting structures and spins come from semilocal functionals, and a hybrid too can misplace such a shell.", "HSE06 often makes so wide a gap too narrow, by a few tenths of an eV or, in the widest, by over 2 eV, so levels may lie further from one edge or both than is given, and one just inside the true gap may be missed."], "on DD-RSH-CAM": ["Our DFT code then relaxed the perfect cell and nine of the defect's structures in DD-RSH-CAM, on the same lattice. The perfect cell's atoms hardly moved. The valence-band top is the perfect cell's highest level, moved by DD-RSH-CAM's step from its k-point to the true top, and the gap of 5.6 eV is DD-RSH-CAM's by our DFT code. DD-RSH-CAM's share of exact exchange falls from 100% at short range to 17% at long range, which is the inverse of the crystal's electronic permittivity, and is half way between at 0.3 Å.", "At each structure's end our DFT code searched for a lower electronic state, with the net spin free. The atoms were held in that search, so it can miss a state that is lower only once they have moved. For the states that count it found none more than 0.03 eV lower.", "With r²SCAN, VASP also relaxed the states that are stable or nearly so in a larger supercell, of 280 atoms whose images lie 12.8 Å apart, and corrected them likewise. That changed their energies by −0.04 eV at +2, +0.08 eV at +1, −0.16 eV at 0, −0.06 eV at −1 and −0.26 eV at −2. DD-RSH-CAM wasn't run in that cell, and its energies at those charges are given the same changes. A still larger cell might move a level by up to as much again, either way. Any other charge takes the change of the nearest one that was repeated.", "As the Fermi level rises through the gap, the defect's charge goes from +2 to +1, then 0, then −1, then −2. (+2/+1) lies 0.17 eV above the valence-band top and 5.38 eV below the conduction-band bottom. (+1/0) lies 0.93 eV above the valence-band top and 4.63 eV below the conduction-band bottom. (0/−1) lies 2.91 eV above the valence-band top and 2.64 eV below the conduction-band bottom. (−1/−2) lies 4.12 eV above the valence-band top and 1.44 eV below the conduction-band bottom.", "Counting from the valence-band top, the study from r²SCAN's energies, in HSE06's gap of 5.3 eV, has (+2/+1) at 0.28 eV; (+1/0) at 1.07 eV; (0/−1) at 2.89 eV; (−1/−2) at 4.14 eV. That puts (+2/+1) 5.01 eV, (+1/0) 4.22 eV, (0/−1) 2.41 eV and (−1/−2) 1.16 eV below HSE06's conduction-band bottom.", "At a charge of −2, with one unpaired electron and 50% of the atoms' spin on one Cu, it has 4 C at 1.78 Å, where C had 4 C at 1.54 Å. At a charge of −1, with two unpaired electrons and 34% of the atoms' spin on one Cu, it has 4 C at 1.76 to 1.80 Å, where C had 4 C at 1.54 Å. At a charge of 0, with three unpaired electrons, it has 4 C at 1.79 Å, where C had 4 C at 1.54 Å. At a charge of +1, with two unpaired electrons and 55% of the atoms' spin on one Cu and two C, it has 4 C at 1.80 Å, where C had 4 C at 1.54 Å. At a charge of +2, with one unpaired electron and 60% of the atoms' spin on two C and one Cu, it has 4 C at 1.80 to 1.83 Å, where C had 4 C at 1.54 Å.", "The defect's own relaxation in DD-RSH-CAM gained 0.03 eV at +3, 0.02 eV at +2, 0.01 eV at +1, 0.01 eV at 0, 0.02 eV at −1, 0.02 eV at −2 and 0.03 eV at −3.", "At a charge of −1 the defect can capture a hole from the valence-band top, which frees 2.91 eV. The atoms then move, by 0.9 amu^½ Å in mass-weighted distance, and give 0.19 eV to phonons, so the emission peaks at 2.72 eV. By the forces that set off that motion, the phonons' mean energy is 102 meV, and so the Huang–Rhys factor is 1.9. That makes the band 0.33 eV wide at half its height in the cold, and 0.34 eV at 300 K. The two states' parabolas cross 9.5 eV up, which is the classical barrier to capture without light. Any error in DD-RSH-CAM's gap passes into these energies. Stiff modes rule the phonons' mean energy, so the Huang–Rhys factor is a lower bound. This isn't the light of a transition within Cu's own d or f shells, which wasn't calculated. This hybrid's light, as it's calculated here, wasn't checked against measurement.", "Where Cu has a partly filled d or f shell, its levels are less sure, since its starting structures and spins come from semilocal functionals, and a hybrid too can misplace such a shell. That near the valence-band top, and at so high a charge, (+2/+1) may not lie in the gap at all, given the error of the correction for the cell's size."]}, "run_times": ["HSE06 single point, with a search for lower states, in our DFT code (128 atoms): 159 s on 8 vCPUs (AMD EPYC).", "HSE06 relaxation, with a search for lower states, in our DFT code (128 atoms): 114 s on 8 vCPUs (AMD EPYC).", "HSE06 band edges of the host in our DFT code (2 atoms): 4 s on 16 vCPUs (AMD EPYC).", "HSE06 relaxation, with a search for lower states, in our DFT code, 9 runs (128 atoms): 13 to 38 s each on one H200.", "DD-RSH-CAM single point, with a search for lower states, in our DFT code (128 atoms): 202 s on 8 vCPUs (AMD EPYC).", "DD-RSH-CAM relaxation, with a search for lower states, in our DFT code (128 atoms): 118 s on 8 vCPUs (AMD EPYC).", "DD-RSH-CAM band edges of the host in our DFT code (2 atoms): 6 s on 16 vCPUs (AMD EPYC).", "DD-RSH-CAM relaxation, with a search for lower states, in our DFT code, 9 runs (128 atoms): 20 to 73 s each on one H200.", "HSE06 single point, with a search for lower states, in our DFT code (128 atoms): 12 s on one H200.", "DD-RSH-CAM single point, with a search for lower states, in our DFT code (128 atoms): 20 s on one H200.", "HSE06 single point of a reference in our DFT code, 2 runs (1 to 4 atoms): 16 to 20 s each on 8 vCPUs (AMD EPYC).", "r²SCAN single point, with a search for lower states, in our DFT code, 6 runs (128 atoms): 45 to 93 s each on 8 vCPUs (AMD EPYC, Intel Xeon).", "r²SCAN single point of a reference in our DFT code, 2 runs (1 to 4 atoms): 4 to 5 s each on 8 vCPUs (AMD EPYC)."]}